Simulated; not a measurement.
{"title": "Co-reactant's ligand exchange, on α-cristobalite SiO₂(101) with 4.9 single silanols per nm²: first Fe(iPr-amd)₂ binds at O–H and loses iPr-amd as HiPr-amd; and in this step H₂ replaces the grafted group's iPr-amd with H, releasing HiPr-amd", "sort": "co-reactant's ligand exchange", "process": "Steps of this sort occur in a co-reactant's half-cycle of atomic layer deposition. These molecules and this surface are one of many combinations that were calculated for comparison, and need not be a working process.", "equation": "O–Fe(iPr-amd)* + H₂ → O–FeH* + HiPr-amd", "notation": "A star marks what is bound to the surface. The atoms before a grafted atom count the surface's hydrogens that its ligands have taken, and it may be bonded to more. iPr-amd is N,N'-diisopropylacetamidinato.", "surface": "α-cristobalite SiO₂(101) with 4.9 single silanols per nm², carrying the product of O–H* + Fe(iPr-amd)₂ → O–Fe(iPr-amd)* + HiPr-amd. Its Fe atom is bonded to one O and one OH of the face's own", "molecules": ["Fe(iPr-amd)₂, bis(N,N'-diisopropylacetamidinato)iron", "H₂, hydrogen", "HiPr-amd, N,N'-diisopropylacetamidine"], "series": [{"series": "on α-cristobalite SiO₂(101) with 4.9 single silanols per nm²: first M(iPr-amd)₂ binds at O–H and loses iPr-amd as HiPr-amd; and in this step H₂ replaces the grafted group's iPr-amd with H, releasing HiPr-amd", "what_changes": "the central atom M", "here": "Fe"}, {"series": "on α-cristobalite SiO₂(101) with 4.9 single silanols per nm²: first FeL₂ binds at O–H and loses L as HL; and in this step H₂ replaces the grafted group's L with H, releasing HL", "what_changes": "the ligand L", "here": "iPr-amd"}, {"series": "on α-cristobalite SiO₂(101) with 4.9 single silanols per nm²: first Fe(iPr-amd)₂ binds at O–H and loses iPr-amd as HiPr-amd; and in this step HY replaces the grafted group's iPr-amd with Y, releasing HiPr-amd", "what_changes": "the molecule HY", "here": "H₂"}], "method": {"slab": "The slab was cut from the bulk crystal, with two sheets of tetrahedra. Its lowest layers are held at the bulk's places, and their cut bonds are capped with H. Its top was annealed with the learned potential PET-MAD-S 1.6, and r²SCAN+rVV10 then chose among several forms. The cell has r²SCAN+rVV10's own lattice constants. For this record DFT relaxed all but the 40 held atoms of the slab's 139 (FeSi₃₂C₈H₃₂N₂O₆₄), in a periodic cell of 12.86 by 12.86 Å at 99° (1.63 nm²) that is 27.5 Å high.", "dft": "Plane-wave PAW DFT in our DFT code, with a cutoff of 540 eV (around which the plane waves fade out), the Γ point alone, Gaussian smearing of 0.01 eV and a dipole correction. Each gas is one molecule in a box, at the same cutoff. Structures were converged on r²SCAN+rVV10's own forces, to 0.03 eV/Å unless a doubt says otherwise, by our optimiser, in which a learned potential only chooses the next point. Each energy is then a single point with a search for lower electronic states, magnetic ones included. The values in HSE06-D3(BJ), rev-vdW-DF2, RPBE and ωB97M-V are such single points on r²SCAN+rVV10's structures, and not those methods' own minima or saddles. RPBE has no dispersion term, so can put a state that dispersion binds, as it does a large adsorbed molecule, far too high.", "search": "Paths were searched with the potential PET-MAD (PET-MAD-S 1.6, learned from r²SCAN without spin), with D3(BJ) added. From 2 choices of reacting atoms it relaxed 232 poses with the bonds half made, tried to climb from 17 of them to saddles, and drove the bonds from 20 other starts, and found 14 paths, repeats included. A second learned potential made 133 further searches for saddles and relaxed 200 poses of the adsorbed gas. The path that is given began as the second potential's proposal. 7 of the lowest paths were then tried in DFT. The record gives one that runs downhill from the gas if there is one, and otherwise the lowest, preferring those without side reactions. Each saddle has a negative curvature in DFT, and was followed down on both sides. A lower path, or another reaction altogether, may exist. Any barrier between the gas and the path's start wasn't searched for in DFT.", "zero_point_terms": "They are harmonic, from the vibrations of 13 atoms at and around the reacting bonds, with all the others held. Each is for r²SCAN+rVV10's own states, and needn't suit a method whose value is between others. None is given for a value whose free molecule isn't wholly among those atoms."}, "known_errors": ["This sort of step missed our check against measurements. Against 4 measured apparent activation energies, of silanes with silica's OH and of water with Al–CH₃, with zero-point terms added, r²SCAN+rVV10 was off by 0.27 eV on average (31% of their mean size), and too low in 2. On the same structures the error was 0.26 eV (30%) in HSE06-D3(BJ), 0.28 eV (33%) in rev-vdW-DF2, 0.48 eV (56%) in RPBE. Of 5 differences over 0.3 eV between those cases, r²SCAN+rVV10 had the right sign in 3, and was off by 0.45 eV (55%) on average. One reference was measured in supercritical CO₂, and one is our slope through two measured rates. No barrier of a metal precursor, or on a nitride, was checked. As a rough test of energies, one molecule's ligand exchanges in r²SCAN+rVV10 released this share of a whole cycle's measured heat, which includes the film's condensation: 72% for Al₂O₃.", "In 97 random steps of this kind, searched with one potential, a second search with twice the tries found a path more than 0.1 eV lower, or one with no barrier, in 16, where barriers averaged 0.9 eV. Three slower ones hadn't ended, and neither search can find a mechanism that wasn't among its routes.", "On our structures, mostly of non-metals, VASP's single points repeated 133 of r²SCAN+rVV10's barriers to 0.008 eV on average (1% of their mean size), and 159 reaction energies to 0.012 eV (1%). A finer k-mesh moved such values by under 0.01 eV on average (under 1%), and by 0.17 eV at most.", "Energies are electronic ones, extrapolated to no smearing, with no zero-point, thermal or entropy terms and no spin–orbit coupling. They hold for this slab and coverage, and the slab's size wasn't varied for this case."], "doubts": ["Some of these results are doubtful; see the notes after them."], "reacting_bonds": {"site_and_mechanism": "at the grafted Fe, with the molecule's hydrogen going straight to the iPr-amd", "bonds_to_form": ["H141–N116", "Fe112–H140"], "bonds_to_break": ["H140–H141"], "bonds_free_to_break_or_stay": ["Fe112–N116", "Fe112–N119"]}, "outcome": "One saddle was found on the path. The path's largest rise is from the path's end to the products apart.", "values": [{"quantity": "barrier", "definition": "The energy of the saddle less that of the adsorbed complex. The path itself starts 0.18 eV above the latter, and no barrier between those two was calculated.", "eV": {"r²SCAN+rVV10": 0.67, "HSE06-D3(BJ)": 0.71, "rev-vdW-DF2": 0.64, "RPBE": 0.44, "ωB97M-V": 0.83}, "agreement": "The slab's 4 methods with dispersion span 0.19 eV, or 28% of r²SCAN+rVV10's value.", "zero_point_term_to_add_eV": {"r²SCAN+rVV10": 0.04}}, {"quantity": "saddle's energy from the gas", "definition": "The energy of the saddle less that of the reactants apart. It's negative where the saddle lies below the gas's level.", "eV": {"r²SCAN+rVV10": 0.59, "HSE06-D3(BJ)": 0.61, "rev-vdW-DF2": 0.57, "RPBE": 0.48, "ωB97M-V": 0.74}, "agreement": "The slab's 4 methods with dispersion agree on the sign, and span 0.17 eV, or 29% of r²SCAN+rVV10's value. RPBE, without dispersion, has the same sign as r²SCAN+rVV10.", "zero_point_term_to_add_eV": {"r²SCAN+rVV10": 0.1}}, {"quantity": "reverse barrier", "definition": "The energy of the saddle less that of the path's end.", "eV": {"r²SCAN+rVV10": 0.86, "HSE06-D3(BJ)": 0.92, "rev-vdW-DF2": 0.79, "RPBE": 0.63, "ωB97M-V": 1.03}, "agreement": "The slab's 4 methods with dispersion span 0.24 eV, or 28% of r²SCAN+rVV10's value.", "zero_point_term_to_add_eV": {"r²SCAN+rVV10": -0.13}}, {"quantity": "largest rise", "definition": "Each method's own largest rise from one state to a later one, between the reactants and the products, among the states that it calculated. In r²SCAN+rVV10 it's from the path's end to the products apart.", "eV": {"r²SCAN+rVV10": 1.69, "HSE06-D3(BJ)": 1.68, "rev-vdW-DF2": 1.57, "RPBE": 0.57, "ωB97M-V": 1.69}, "agreement": "The slab's 4 methods with dispersion span 0.12 eV, or 7% of r²SCAN+rVV10's value."}, {"quantity": "adsorption energy", "definition": "The energy of the adsorbed complex less that of the reactants apart. It's negative where the gas binds, before it reacts. Only places near the reacting sites were searched.", "eV": {"r²SCAN+rVV10": -0.08, "HSE06-D3(BJ)": -0.1, "rev-vdW-DF2": -0.08, "RPBE": 0.04, "ωB97M-V": -0.09}, "agreement": "The slab's 4 methods with dispersion agree on the sign, and span 0.02 eV. RPBE, without dispersion, has the opposite sign to r²SCAN+rVV10.", "zero_point_term_to_add_eV": {"r²SCAN+rVV10": 0.06}}, {"quantity": "reaction energy", "definition": "The energy of the products apart less that of the reactants apart. It's negative where the step releases energy. The surface after was relaxed from this path's end, and may not be in its lowest form.", "eV": {"r²SCAN+rVV10": 1.42, "HSE06-D3(BJ)": 1.37, "rev-vdW-DF2": 1.35, "RPBE": 0.42, "ωB97M-V": 1.41}, "agreement": "The slab's 4 methods with dispersion agree on the sign, and span 0.07 eV, or 5% of r²SCAN+rVV10's value. RPBE, without dispersion, has the same sign as r²SCAN+rVV10."}, {"quantity": "reaction energy before anything leaves", "definition": "The energy of the path's end less that of the reactants apart.", "eV": {"r²SCAN+rVV10": -0.27, "HSE06-D3(BJ)": -0.31, "rev-vdW-DF2": -0.23, "RPBE": -0.15, "ωB97M-V": -0.28}, "agreement": "The slab's 4 methods with dispersion agree on the sign, and span 0.08 eV, or 30% of r²SCAN+rVV10's value. RPBE, without dispersion, has the same sign as r²SCAN+rVV10.", "zero_point_term_to_add_eV": {"r²SCAN+rVV10": 0.24}}, {"quantity": "desorption energy of what leaves", "definition": "The energy of the products apart less that of the path's end. It includes the surface's relaxation afterwards, and no barrier to it was searched for.", "eV": {"r²SCAN+rVV10": 1.69, "HSE06-D3(BJ)": 1.68, "rev-vdW-DF2": 1.57, "RPBE": 0.57, "ωB97M-V": 1.69}, "agreement": "The slab's 4 methods with dispersion agree on the sign, and span 0.12 eV, or 7% of r²SCAN+rVV10's value. RPBE, without dispersion, has the same sign as r²SCAN+rVV10."}], "rate_constants": {"about": "log₁₀ of rates in s⁻¹ over one saddle at one site, by harmonic transition-state theory. Each takes its method's energies, and r²SCAN+rVV10's quantum vibrations of the atoms that the zero-point terms cover, with those under 50 cm⁻¹ raised to that. The spread is that of the methods with dispersion. It isn't the whole error, since tunnelling, other paths, anharmonic motion and the other atoms' entropy are left out. None is given where a barrier is too low for the theory, or from a molecule that the method binds by under 3kT. They haven't been checked against measurements, and aren't rates of growth or etching.", "tables": [{"of": "From the gas over the saddle. It's for a free site and an ideal gas at 1 Torr, and holds while adsorbed molecules mostly desorb again. None is given where they would mostly fill the site. The products lie above this saddle, so the whole step can be far slower.", "rates": [{"celsius": 100, "log10_per_second": {"r²SCAN+rVV10": -4.8, "HSE06-D3(BJ)": -5.1, "rev-vdW-DF2": -4.5, "RPBE": -3.3, "ωB97M-V": -6.9}, "spread_in_decades": 2.4}, {"celsius": 200, "log10_per_second": {"r²SCAN+rVV10": -3.0, "HSE06-D3(BJ)": -3.2, "rev-vdW-DF2": -2.7, "RPBE": -1.8, "ωB97M-V": -4.6}, "spread_in_decades": 1.9}, {"celsius": 300, "log10_per_second": {"r²SCAN+rVV10": -1.8, "HSE06-D3(BJ)": -2.0, "rev-vdW-DF2": -1.6, "RPBE": -0.8, "ωB97M-V": -3.1}, "spread_in_decades": 1.5}, {"celsius": 400, "log10_per_second": {"r²SCAN+rVV10": -0.9, "HSE06-D3(BJ)": -1.1, "rev-vdW-DF2": -0.8, "RPBE": -0.1, "ωB97M-V": -2.1}, "spread_in_decades": 1.3}]}, {"of": "Backwards from the path's end over the saddle. The molecule can desorb instead, so this doesn't rank gases by how readily they react.", "rates": [{"celsius": 100, "log10_per_second": {"r²SCAN+rVV10": 3.1, "HSE06-D3(BJ)": 2.3, "rev-vdW-DF2": 4.0, "RPBE": 6.3, "ωB97M-V": 0.9}, "spread_in_decades": 3.1}, {"celsius": 200, "log10_per_second": {"r²SCAN+rVV10": 5.3, "HSE06-D3(BJ)": 4.6, "rev-vdW-DF2": 6.0, "RPBE": 7.8, "ωB97M-V": 3.5}, "spread_in_decades": 2.5}, {"celsius": 300, "log10_per_second": {"r²SCAN+rVV10": 6.7, "HSE06-D3(BJ)": 6.1, "rev-vdW-DF2": 7.3, "RPBE": 8.7, "ωB97M-V": 5.2}, "spread_in_decades": 2.1}, {"celsius": 400, "log10_per_second": {"r²SCAN+rVV10": 7.7, "HSE06-D3(BJ)": 7.2, "rev-vdW-DF2": 8.2, "RPBE": 9.4, "ωB97M-V": 6.5}, "spread_in_decades": 1.7}]}]}, "notes": ["A separate search over sites and conformers found no product of this equation alone that lies more than 0.05 eV below this path's."], "states": {"about": "All of these are r²SCAN+rVV10's, unless a key names another method. An atom's number is its place in the cell, and a bonded neighbour is any atom within about 1.3 times the sum of the covalent radii, which at a saddle can be a mere contact. Energies count from the surface before the step, with any arriving gas far away. An imaginary wavenumber is from DFT's curvature along a direction that the optimiser's model gave, so its size is a lower limit. Stiff vibrations are the harmonic ones above 1300 cm⁻¹, of the atoms around the reacting bonds alone. Atoms' moments are Hirshfeld's. A slab's gap and edges are those of the whole thin slab at its k-points, surface states and underside included, so they aren't the material's own. Where a molecule has no bound empty level, its LUMO is a state of its box. The dipole is the whole cell's, and is positive where its positive end is on top.", "in_order": [{"state": "the surface before the step", "is": "a minimum", "lengths_Å": {"Fe112–N116": 2.13, "Fe112–N119": 2.01}, "stiff_vibrations_per_cm": [1306, 1323, 1364, 1468, 1479, 2958, 3026, 3721], "bonded_neighbours_Å": {"Fe112": "O98 1.85, O104 2.26, N119 2.01, N116 2.13", "N116": "C117 1.34, C114 1.47, Fe112 2.13", "N119": "C117 1.33, C120 1.45, Fe112 2.01"}, "bader_charges_e": {"Fe112": 1.35, "N116": -1.3, "N119": -1.32}, "moments_muB": {"cell": 4.0, "Fe112": 3.58, "O98": 0.13}, "gap_eV": {"r²SCAN+rVV10": 1.52, "HSE06-D3(BJ)": 3.97}, "band_edges_from_the_vacuum_eV": {"r²SCAN+rVV10": {"highest_filled": -3.65, "lowest_empty": -2.14}, "HSE06-D3(BJ)": {"highest_filled": -5.05, "lowest_empty": -1.09}}, "dipole_e_Å": 0.49}, {"state": "the arriving gas", "is": "a molecule of H₂", "lengths_Å": {"H140–H141": 0.74}, "stiff_vibrations_per_cm": [4432], "bonded_neighbours_Å": {"H140": "H141 0.74", "H141": "H140 0.74"}, "bader_charges_e": {"H140": 0.0, "H141": 0.0}, "homo_lumo_gap_eV": {"r²SCAN+rVV10": 10.91, "HSE06-D3(BJ)": 11.49}}, {"state": "the adsorbed complex", "is": "a minimum off the path, the lowest that was found with the gas whole, which may lie at another site", "energy_eV": -0.08, "lengths_Å": {"H140–H141": 0.74, "H140–Si82": 3.23, "H140–O105": 2.84}, "bonded_neighbours_Å": {"Si82": "O105 1.61, O80 1.62, O86 1.62, O58 1.63", "O105": "H109 1.00, Si82 1.61", "H140": "H141 0.74", "H141": "H140 0.74"}, "bader_charges_e": {"Si82": 3.35, "O105": -1.5, "H140": -0.01, "H141": 0.01, "sum over the atoms from the gas": 0.0}, "moments_muB": {"cell": 4.0, "Fe112": 3.58, "O98": 0.13}, "gap_eV": {"r²SCAN+rVV10": 1.52, "HSE06-D3(BJ)": 3.99}, "dipole_e_Å": 0.49}, {"state": "the path's start", "is": "a minimum", "energy_eV": 0.1, "lengths_Å": {"H141–N116": 4.31, "Fe112–H140": 4.19, "H140–H141": 0.74, "Fe112–N116": 2.03, "Fe112–N119": 2.03}}, {"state": "the saddle", "is": "a saddle", "energy_eV": 0.59, "lengths_Å": {"H141–N116": 1.64, "Fe112–H140": 1.86, "H140–H141": 0.86, "Fe112–N116": 2.77, "Fe112–N119": 1.94}, "angles_deg": {"H140–H141–N116": 172, "Fe112–N116–H141": 44, "H141–H140–Fe112": 82, "N116–Fe112–H140": 62, "N119–Fe112–H140": 107}, "imaginary_wavenumber_per_cm": 347, "bonded_neighbours_Å": {"Fe112": "H140 1.86, O98 1.87, O104 2.22, N119 1.94", "N116": "C117 1.31, C114 1.45", "N119": "C117 1.35, C120 1.46, Fe112 1.94", "H140": "H141 0.86, Fe112 1.86", "H141": "H140 0.86"}, "bader_charges_e": {"Fe112": 1.32, "N116": -1.26, "N119": -1.29, "H140": -0.29, "H141": 0.23}, "moments_muB": {"cell": 4.0, "Fe112": 3.51, "O98": 0.12}, "gap_eV": {"r²SCAN+rVV10": 1.73, "HSE06-D3(BJ)": 4.02}, "dipole_e_Å": 0.3}, {"state": "the path's end", "is": "a minimum", "energy_eV": -0.27, "lengths_Å": {"H141–N116": 1.02, "Fe112–H140": 1.66, "H140–H141": 2.39, "Fe112–N116": 3.15, "Fe112–N119": 2.06}, "bonded_neighbours_Å": {"Fe112": "H140 1.66, O98 1.87, O104 2.27, N119 2.06", "N116": "H141 1.02, C117 1.35, C114 1.47", "N119": "C117 1.31, C120 1.47, Fe112 2.06", "H140": "Fe112 1.66", "H141": "N116 1.02"}, "bader_charges_e": {"Fe112": 1.24, "N116": -1.22, "N119": -1.3, "H140": -0.53, "H141": 0.41}, "moments_muB": {"cell": 4.0, "Fe112": 3.58, "O98": 0.13}, "gap_eV": {"r²SCAN+rVV10": 1.54, "HSE06-D3(BJ)": 3.92}, "dipole_e_Å": 0.72}, {"state": "the surface after the step", "is": "a minimum", "lengths_Å": {"Fe112–H140": 1.62}, "stiff_vibrations_per_cm": [1719, 3710], "bonded_neighbours_Å": {"Fe112": "H140 1.62, O98 1.83, O104 2.16", "H140": "Fe112 1.62"}, "bader_charges_e": {"Fe112": 1.21, "H140": -0.48}, "moments_muB": {"cell": 4.0, "Fe112": 3.66, "O98": 0.15}, "gap_eV": {"r²SCAN+rVV10": 1.84, "HSE06-D3(BJ)": 4.48}, "band_edges_from_the_vacuum_eV": {"r²SCAN+rVV10": {"highest_filled": -5.04, "lowest_empty": -3.2}, "HSE06-D3(BJ)": {"highest_filled": -6.51, "lowest_empty": -2.04}}, "dipole_e_Å": -0.18}, {"state": "the leaving gas", "is": "a molecule of C₈H₁₈N₂", "lengths_Å": {"H141–N116": 1.01}, "stiff_vibrations_per_cm": [1349, 1366, 1513, 1669, 2943, 3055, 3608], "bonded_neighbours_Å": {"N116": "H141 1.01, C117 1.37, C114 1.46", "N119": "C117 1.28, C120 1.45", "H141": "N116 1.01"}, "bader_charges_e": {"N116": -1.21, "N119": -1.26, "H141": 0.38}, "homo_lumo_gap_eV": {"r²SCAN+rVV10": 4.92, "HSE06-D3(BJ)": 5.2}}]}, "structures": {"about": "Positions in Å of the reacting groups and the atoms that hold them, with the vacuum along +z. The slab is periodic in its plane, so two bonded atoms may be printed a cell apart. The minima and saddles are r²SCAN+rVV10's.", "the path's start": "O98 1.48 11.52 13.77; O104 4.62 11.52 14.12; Fe112 2.64 11.13 15.20; C113 5.55 12.38 17.23; C114 5.05 10.96 17.49; C115 6.07 9.92 17.02; N116 3.76 10.77 16.86; C117 2.79 10.00 17.36; C118 2.89 9.20 18.63; N119 1.70 9.99 16.60; C120 0.49 9.25 16.91; C121 -0.50 10.14 17.65; C122 -0.11 8.72 15.61; H123 6.49 12.55 17.75; H124 5.71 12.54 16.16; H125 4.82 13.11 17.58; H126 4.94 10.85 18.58; H127 5.69 8.91 17.17; H128 6.28 10.05 15.95; H129 7.01 10.03 17.55; H130 2.01 9.35 19.25; H131 2.93 8.14 18.38; H132 3.78 9.44 19.20; H133 0.74 8.39 17.55; H134 -1.42 9.59 17.88; H135 -0.76 11.00 17.02; H136 -0.08 10.52 18.58; H137 -0.38 9.55 14.95; H138 0.60 8.08 15.09; H139 -1.01 8.14 15.81; H140 4.16 15.00 14.66; H141 4.54 14.67 15.21", "the saddle": "O98 1.40 11.40 13.83; O104 4.70 11.43 14.07; Fe112 2.75 11.31 15.12; C113 5.64 14.21 17.23; C114 5.81 12.72 17.49; C115 7.05 12.19 16.75; N116 4.61 12.04 17.04; C117 4.30 10.81 17.36; C118 5.01 10.02 18.42; N119 3.29 10.25 16.65; C120 2.69 8.98 17.04; C121 1.60 9.19 18.09; C122 2.12 8.31 15.80; H123 6.52 14.76 17.57; H124 5.52 14.40 16.16; H125 4.76 14.60 17.75; H126 5.96 12.58 18.57; H127 7.18 11.12 16.92; H128 6.93 12.35 15.68; H129 7.95 12.70 17.08; H130 4.31 9.62 19.15; H131 5.53 9.16 17.97; H132 5.75 10.62 18.94; H133 3.46 8.31 17.45; H134 1.17 8.23 18.40; H135 0.81 9.81 17.68; H136 2.00 9.69 18.97; H137 1.34 8.93 15.35; H138 2.90 8.14 15.05; H139 1.66 7.34 16.04; H140 2.85 13.10 15.63; H141 3.49 12.81 16.12", "the path's end": "O98 1.40 11.26 13.89; O104 4.62 11.51 14.07; Fe112 2.65 11.89 15.13; C113 7.00 13.49 16.77; C114 6.70 12.01 16.98; C115 7.42 11.15 15.94; N116 5.24 11.85 16.92; C117 4.53 10.72 17.13; C118 5.13 9.67 18.01; N119 3.34 10.62 16.59; C120 2.45 9.51 16.96; C121 1.05 10.07 17.21; C122 2.43 8.46 15.85; H123 8.08 13.66 16.81; H124 6.65 13.81 15.79; H125 6.52 14.10 17.54; H126 7.03 11.73 17.98; H127 7.15 10.10 16.02; H128 7.18 11.50 14.93; H129 8.50 11.23 16.07; H130 4.61 9.65 18.97; H131 5.02 8.68 17.56; H132 6.18 9.85 18.20; H133 2.79 9.04 17.89; H134 0.38 9.27 17.52; H135 0.64 10.50 16.29; H136 1.06 10.84 17.98; H137 2.08 8.91 14.92; H138 3.42 8.04 15.68; H139 1.74 7.65 16.10; H140 2.77 13.51 15.46; H141 4.76 12.55 16.35"}, "notes_on_the_results": {"doubts": ["Another proposed path, which might be lower, came to nothing in DFT. It reacted in another way first. "]}, "run_times": ["search for the lowest product with the learned potential PET-MAD and D3(BJ), 2 runs (141 to 167 atoms): 653 to 1,051 s each on 16 vCPUs (AMD EPYC, Intel Xeon).", "first guesses at the step's saddles with the learned potential PET-MAD and D3(BJ), 2 runs (141 to 167 atoms): 541 to 616 s each on 16 vCPUs (AMD EPYC).", "relaxations with a learned potential, and not DFT, 3 runs (113 to 141 atoms): 26 to 47 s each on one shared H100.", "checks of the proposed structures with the learned potential PET-MAD and D3(BJ), 3 runs (141 to 167 atoms): 359 to 563 s each on 8 vCPUs (AMD EPYC).", "r²SCAN+rVV10 relaxation in our DFT code, with the learned potential PET-MAD choosing the steps, 22 runs (112 to 141 atoms): 32 to 2,410 s each on 16 vCPUs (AMD EPYC, Intel Xeon).", "r²SCAN+rVV10 single point in our DFT code, with a search for lower electronic states, 25 runs (112 to 141 atoms): 43 to 589 s each on 16 vCPUs (AMD EPYC, AMD EPYC 9755, Intel Xeon, Intel Xeon 6975P-C).", "r²SCAN+rVV10 relaxation of a molecule in our DFT code, with the learned potential PET-MAD choosing the steps (55 atoms): 1,123 s on 16 vCPUs (Intel Xeon).", "r²SCAN+rVV10 single point of a molecule in our DFT code, with a search for lower electronic states (55 atoms): 119 s on 16 vCPUs (AMD EPYC).", "search for the step's paths with the learned potential PET-MAD and D3(BJ) (141 atoms): 6,595 s on 16 vCPUs (AMD EPYC).", "searches for saddles and their ends with a learned potential, and not DFT, 3 runs (141 atoms): 27 to 118 s each on one shared H100.", "turning groups about their bonds, with no energies: 3 s on 4 vCPUs (AMD EPYC).", "r²SCAN+rVV10 relaxation of a molecule in our DFT code, with the learned potential PET-MAD choosing the steps, 3 runs (2 to 28 atoms): 12 to 93 s each on 8 vCPUs (AMD EPYC, Intel Xeon).", "r²SCAN+rVV10 single point of a molecule in our DFT code, with a search for lower electronic states, 3 runs (2 to 28 atoms): 14 to 61 s each on 8 vCPUs (AMD EPYC, AMD EPYC 9755).", "r²SCAN+rVV10 search for saddles and their ends in our DFT code, with the learned potential PET-MAD choosing the steps (141 atoms): 13,287 s on 16 vCPUs (Intel Xeon).", "rev-vdW-DF2 single point of a molecule in our DFT code, with a search for lower electronic states, 2 runs (2 to 28 atoms): 13 to 62 s each on 8 vCPUs (AMD EPYC, Intel Xeon).", "RPBE single point of a molecule in our DFT code, with a search for lower electronic states, 2 runs (2 to 28 atoms): 9 to 24 s each on 8 vCPUs (AMD EPYC, Intel Xeon).", "HSE06-D3(BJ) single point of a molecule in our DFT code, with a search for lower electronic states (2 atoms): 14 s on 8 vCPUs (AMD EPYC).", "ωB97M-V single point of a molecule in our DFT code, with a search for lower electronic states (2 atoms): 34 s on 8 vCPUs (AMD EPYC).", "HSE06-D3(BJ) single point of a molecule in our DFT code, with a search for lower electronic states (28 atoms): 18 s on one H100.", "ωB97M-V single point of a molecule in our DFT code, with a search for lower electronic states (28 atoms): 17 s on one H100.", "rev-vdW-DF2 single point in our DFT code, with a search for lower electronic states (139 atoms): 173 s on 16 vCPUs (Intel Xeon 6975P-C).", "RPBE single point in our DFT code, with a search for lower electronic states (139 atoms): 154 s on 16 vCPUs (AMD EPYC 9755).", "HSE06-D3(BJ) single point in our DFT code, with a search for lower electronic states (139 atoms): 27 s on one H100.", "ωB97M-V single point in our DFT code, with a search for lower electronic states (139 atoms): 85 s on one H100.", "rev-vdW-DF2 single points on 4 structures in our DFT code, with a search for lower electronic states (141 atoms): 856 s on 16 vCPUs (Intel Xeon).", "RPBE single points on 4 structures in our DFT code, with a search for lower electronic states (141 atoms): 377 s on 16 vCPUs (AMD EPYC).", "HSE06-D3(BJ) single points on 4 structures in our DFT code, with a search for lower electronic states (141 atoms): 111 s on one H100.", "ωB97M-V single points on 4 structures in our DFT code, with a search for lower electronic states (141 atoms): 282 s on one H100.", "r²SCAN+rVV10 force constants by finite differences in our DFT code, 5 runs (113 to 141 atoms): 452 to 2,347 s each on 16 vCPUs (AMD EPYC, Intel Xeon).", "r²SCAN+rVV10 force constants by finite differences in our DFT code, 2 runs (2 to 28 atoms): 28 to 804 s each on 8 vCPUs (AMD EPYC, AMD EPYC 9755)."]}